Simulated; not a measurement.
{"formula": "Ge4Se3S", "space_group": "P-1", "property": "a dopant's or impurity's charge states, levels and formation energy", "of": {"defect": "Sb on Ge's site", "site": ["Ge", "2i", 0.2418, 0.616, 0.6208]}, "series": ["Guests on Ge's site in Ge4Se3S (P-1)", "Sb on Ge's site in different crystals"], "results": {"r²SCAN+rVV10": {"method": {"name": "r²SCAN+rVV10 supercell at one k-point, searched from several starting structures in PBEsol, corrected for its size, and set against HSE06's band edges, with the energies of the states that are stable or nearly so from a larger supercell of 144 atoms at four k-points", "program": "VASP 6.6.1 for the supercells and the alignment of the band edges, and our DFT code for the host's permittivities, gap in HSE06 and competing phases, with our own scripts for the search, the relaxations and the size correction", "known_error": "As it's run here, 16 levels of single donors were 0.12 eV from measured ones on average, or 39% of their mean depth. It gave no value for 4 more, which may be the harder ones. The tests of the method as it's run here weren't blind: the calculation, and our rules for which values count, were refined after results on those cases had been seen, though nothing was fitted to them. With earlier builds and no larger supercell, a blind test missed our pass mark on 20 donors, whose depths were 0.15 eV from measured ones on average (75% of the mean depth). Formation energies were checked only for 8 interstitial 3d metals in Si, and were 0.43 eV (16%) from measured ones on average, and mostly too low.", "formation_energies": "They are VASP's, all lowered by 0.01 eV, which is our DFT code's difference from it on single points at a charge of +1, each with its own elements. That is because VASP's PAW files here are lighter."}, "values": {"host_band_gap_in_HSE06_eV": 1.46, "stable_charges": [1, -1], "transition_levels": [{"charges": "+1/-1", "above_valence_band_eV": 1.1, "below_conduction_band_eV": 0.35}], "formation_energy_with_fermi_level_at_valence_band_top_eV": {"+1": -0.26, "-1": 1.95}, "formation_energy_with_fermi_level_in_mid_gap_eV": 0.47, "growth_for_these_energies": {"favours_the_defect": "most", "chemical_potentials_from_elements_at_0_K_eV": {"Sb": 0.0, "Ge": 0.0}, "in_equilibrium_with": ["the phases into which the crystal would decompose, in its place", "elemental Ge", "elemental Sb"]}}, "bader_charges": {"method": "Bader's partition of r²SCAN+rVV10's density in our DFT code, on VASP's structures and spins, in units of e. They are usually much smaller than formal charges.", "by_the_cell's_charge": {"+1": {"guest": 1.05, "atom_that_it_replaces": 0.74, "nearest_neighbours": [{"element": "Se", "count": 2, "mean_charge": -0.64, "in_the_perfect_crystal": -0.68}, {"element": "S", "count": 1, "mean_charge": -0.82, "in_the_perfect_crystal": -0.86}]}, "−1": {"guest": 0.52, "atom_that_it_replaces": 0.74, "nearest_neighbours": [{"element": "Ge", "count": 2, "mean_charge": 0.67, "in_the_perfect_crystal": 0.74}, {"element": "Se", "count": 3, "mean_charge": -0.68, "in_the_perfect_crystal": -0.68}, {"element": "S", "count": 1, "mean_charge": -0.92, "in_the_perfect_crystal": -0.86}]}}}, "second_code": {"method": "Our DFT code repeated the stable states in r²SCAN+rVV10 as single points on VASP's structures and spins, with its own PAW files and its own energies of the elements. It then searched each for a lower electronic state, with the spin free and the atoms held. The structures, the band edges, any change in a larger supercell and any hydrogen-like estimate are taken from the first calculation, so those aren't checked.", "levels_above_valence_band": {"(+1/−1)": {"VASP_eV": 1.1, "dft_eV": 1.12, "difference_as_percent_of_the_gap": 1.3}}, "formation_energy_from_the_elements_in_mid_gap": {"VASP_eV": 0.48, "dft_eV": 0.47, "difference_as_percent": -2.1}, "search_by_charge": {"+1": "It found no state more than 0.05 eV lower.", "−1": "It found no state more than 0.05 eV lower."}}}, "HSE06": {"method": {"name": "HSE06 supercell at one k-point, with the atoms relaxed from where r²SCAN+rVV10 left them after a search in PBEsol, and corrected for its size, with r²SCAN+rVV10's changes of energy in a larger supercell of 144 atoms at four k-points", "program": "Our DFT code, after the semilocal runs in VASP 6.6.1, with our own scripts for the search, the relaxations and the size correction", "known_error": "As it's run here, 19 levels of single donors were 0.10 eV from measured ones on average, or 32% of their mean depth. It gave no value for 1 more, which may be the harder ones. The tests of the method as it's run here weren't blind: the calculation, and our rules for which values count, were refined after results on those cases had been seen, though nothing was fitted to them. With an earlier build of VASP, no larger supercell and the atoms held, a blind test missed our pass mark on 20 donors, whose depths were 0.13 eV from measured ones on average (59% of the mean depth)."}, "values": {"host_band_gap_eV": 1.47, "stable_charges": [1, -1], "transition_levels": [{"charges": "+1/-1", "above_valence_band_eV": 1.15, "below_conduction_band_eV": 0.32}]}}, "DD-RSH-CAM": {"method": {"name": "DD-RSH-CAM supercell at one k-point, with the atoms relaxed from where r²SCAN+rVV10 left them after a search in PBEsol, and corrected for its size, with r²SCAN+rVV10's changes of energy in a larger supercell of 144 atoms at four k-points", "program": "Our DFT code, after the semilocal runs in VASP 6.6.1, with our own scripts for the search, the relaxations and the size correction", "known_error": "As it's run here, 20 levels of single donors were 0.15 eV from measured ones on average, or 50% of their mean depth, and mostly too deep. The tests of the method as it's run here weren't blind: the calculation, and our rules for which values count, were refined after results on those cases had been seen, though nothing was fitted to them. With an earlier build of VASP, no larger supercell and the atoms held, a blind test missed our pass mark on 17 donors, whose depths were 0.19 eV from measured ones on average (79% of the mean depth)."}, "values": {"host_band_gap_eV": 1.41, "stable_charges": [1, -1], "transition_levels": [{"charges": "+1/-1", "above_valence_band_eV": 1.12, "below_conduction_band_eV": 0.29}]}}}, "agreement": "The functionals r²SCAN+rVV10, HSE06 and DD-RSH-CAM agree that this defect can turn positive (a donor level) or negative (an acceptor level), and that it is stable at a charge of +1 and −1. A level counts here however deep it is, and needn't dope the crystal. The one level that can be compared is (+1/−1): r²SCAN+rVV10, HSE06 and DD-RSH-CAM put it 75%, 78% and 79% of the way up their gaps, and differ by 4% of the gap. These results aren't independent: the hybrids start from r²SCAN+rVV10's structures and spins, or from each other's, and try no other charge, and r²SCAN+rVV10 takes HSE06's band edges.", "formation_energy_from_the_elements_in_mid_gap": {"about": "The guest comes from its element at 0 K, and any atom that it replaces returns to its own, so no compound limits their chemical potentials. The Fermi level is in the middle of HSE06's gap, and each method has its own lowest charge there. The elements have r²SCAN's structures and magnetic orders in each method, but for weak moments and moves worth under 0.05 eV, and any change that r²SCAN found in a larger supercell is added in each. Unless it's noted otherwise, the r²SCAN and rev-vdW-DF2 values are VASP's, shifted by our DFT code's difference from it on single points in r²SCAN. The HSE06 value comes from the same code and supercells as its levels, with no dispersion forces. The rev-vdW-DF2 value comes from single points in VASP on r²SCAN's structures and spins, at each charge within 0.5 eV of the lowest in r²SCAN. HSE06's and rev-vdW-DF2's formation energies haven't been checked against measurements.", "r²SCAN+rVV10": {"program": "VASP, shifted towards our DFT code", "charge": 1, "energy_eV": 0.47}, "HSE06": {"program": "our DFT code", "charge": 1, "energy_eV": 0.48, "by_charge_with_fermi_level_at_valence_band_top_eV": {"+1": -0.25, "−1": 2.05}}, "rev-vdW-DF2": {"program": "VASP, shifted towards our DFT code", "charge": 1, "energy_eV": 0.58}, "agreement": {"on_the_sign": "they agree", "spread_eV": 0.11, "spread_as_percent_of_the_mean_size": 22}}, "explaining_quantities": {"about": "These are for the first supercell, and the charges that came out stable, except those whose energy is only an estimate. Each functional relaxes from the last one's structure, and stops once it's predicted to gain under 8 meV more (16 in r²SCAN, after its first step), so distances may be a few hundredths of an Å off its own minimum, or still the last one's. One k-point can split bonds that should be equal, by as much as 6% for a soft centre in a narrow gap, and so a splitting of that size doesn't show a real distortion. A guest's move off its site may be false too. Orbitals are Kohn–Sham ones at the supercell's one k-point, which misses the band edges, and count from that functional's own valence-band top with no correction for the cell's charge, so they aren't transition levels. The nearest atoms needn't all be bonded.", "host_band_edges_on_r²SCAN+rVV10's_structure_with_the_mean_potentials_aligned": {"r²SCAN+rVV10": {"valence_band_top_eV": 0.0, "conduction_band_bottom_eV": 1.1}, "HSE06": {"valence_band_top_eV": -0.16, "conduction_band_bottom_eV": 1.3}}, "host_static_permittivity_in_r²SCAN_principal_values": [17.0, 17.6, 21.9], "r²SCAN+rVV10": {"moments_and_shares": "within VASP's atomic spheres", "nearest_atoms_of_the_replaced_atom_Å": {"S": [2.44], "Se": [2.57, 2.59]}, "by_charge": {"+1": {"no_atom_moved_in_this_functional": true, "nearest_atoms_Å": {"S": [2.51], "Se": [2.66, 2.68]}, "guest_off_its_site_Å": 0.05, "largest_move_of_a_host_atom_Å": 0.09, "the_cell's_moment_μB": 0, "highest_filled_orbital": {"eV": -0.2, "percent_on_the_guest": 0}, "lowest_empty_orbital": {"eV": 1.12, "percent_on_the_guest": 7}}, "-1": {"nearest_atoms_Å": {"Se": [2.68, 2.85, 3.01], "Ge": [2.93, 3.12], "S": [3.26]}, "guest_off_its_site_Å": 0.44, "largest_move_of_a_host_atom_Å": 0.81, "the_cell's_moment_μB": 0, "highest_filled_orbital": {"eV": 0.3, "percent_on_the_guest": 24}, "lowest_empty_orbital": {"eV": 1.25, "percent_on_the_guest": 6}}}}, "HSE06": {"moments_and_shares": "Hirshfeld's and Voronoi's, in our DFT code", "nearest_atoms_of_the_replaced_atom_Å": {"S": [2.43], "Se": [2.57, 2.57]}, "by_charge": {"+1": {"nearest_atoms_Å": {"S": [2.49], "Se": [2.63, 2.66]}, "guest_off_its_site_Å": 0.04, "largest_move_of_a_host_atom_Å": 0.08, "the_cell's_moment_μB": 0, "highest_filled_orbital": {"eV": -0.2, "percent_on_the_guest": 1}, "lowest_empty_orbital": {"eV": 1.5, "percent_on_the_guest": 6}}, "-1": {"nearest_atoms_Å": {"Se": [2.65, 2.83, 3.0], "Ge": [2.93, 3.15], "S": [3.29]}, "guest_off_its_site_Å": 0.43, "largest_move_of_a_host_atom_Å": 0.84, "the_cell's_moment_μB": 0, "highest_filled_orbital": {"eV": 0.3, "percent_on_the_guest": 26}, "lowest_empty_orbital": {"eV": 1.62, "percent_on_the_guest": 4}}}}, "DD-RSH-CAM": {"moments_and_shares": "Hirshfeld's and Voronoi's, in our DFT code", "nearest_atoms_of_the_replaced_atom_Å": {"S": [2.43], "Se": [2.57, 2.58]}, "by_charge": {"+1": {"nearest_atoms_Å": {"S": [2.5], "Se": [2.64, 2.67]}, "guest_off_its_site_Å": 0.05, "largest_move_of_a_host_atom_Å": 0.09, "the_cell's_moment_μB": 0, "highest_filled_orbital": {"eV": -0.18, "percent_on_the_guest": 1}, "lowest_empty_orbital": {"eV": 1.46, "percent_on_the_guest": 6}}, "-1": {"nearest_atoms_Å": {"Se": [2.66, 2.84, 3.0], "Ge": [2.94, 3.14], "S": [3.27]}, "guest_off_its_site_Å": 0.42, "largest_move_of_a_host_atom_Å": 0.83, "the_cell's_moment_μB": 0, "highest_filled_orbital": {"eV": 0.3, "percent_on_the_guest": 26}, "lowest_empty_orbital": {"eV": 1.58, "percent_on_the_guest": 4}}}}}, "structure": {"host": {"relaxed_in": "r²SCAN+rVV10", "relaxed_by": "our DFT code", "cell": {"a": 5.879, "b": 5.879, "c": 11.485, "alpha": 101.76, "beta": 102.22, "gamma": 100.71}, "sites": [["Ge", "2i", 0.1277, 0.246, 0.1248], ["Ge", "2i", 0.2418, 0.616, 0.6208], ["Ge", "2i", 0.2437, 0.8702, 0.3798], ["Ge", "2i", 0.3627, 0.2547, 0.8678], ["Se", "2i", 0.2075, 0.697, 0.1512], ["Se", "2i", 0.2975, 0.8064, 0.8498], ["Se", "2i", 0.3033, 0.2989, 0.3545], ["S", "2i", 0.1889, 0.2112, 0.6502]], "starting_structure": "an ordered model of a disordered alloy, made by putting other elements into a structure from the Materials Project or the Crystallography Open Database and relaxing it with the learned potential PET-OMat"}, "defect_in_r²SCAN+rVV10": {"supercell_vectors_Å": [[-11.759, 0.017, -0.021], [3.539, -2.952, -10.849], [-3.71, -11.548, 0.007]], "the_16_nearest_atoms_from_the_guest_by_charge_Å": {"+1": [["S", 0.02, -2.48, 0.4], ["Se", 2.59, 0.46, 0.38], ["Se", -0.45, 0.47, 2.6], ["Se", 1.38, -1.09, -2.82], ["Ge", -2.01, -0.65, -2.62], ["Se", -3.34, 0.42, 0.37], ["Ge", 0.33, 2.18, -2.59], ["S", -1.03, 3.34, 0.4], ["Ge", -2.41, -2.83, 0.05], ["Ge", 2.48, 3.02, 0.05], ["S", -2.06, 1.77, -2.91], ["Ge", 0.52, -2.79, 2.83], ["Ge", -2.97, 0.07, 2.88], ["Ge", -0.58, 3.04, 2.78], ["Ge", 2.96, 0.06, 2.93], ["Ge", -3.42, 2.96, 0.06]], "-1": [["Se", -0.08, 0.54, 2.62], ["Se", 2.81, 0.28, 0.37], ["Ge", -1.38, -2.58, 0.01], ["Se", -2.94, 0.49, 0.42], ["Ge", -1.59, -0.56, -2.62], ["S", 0.94, -3.1, 0.31], ["Ge", 0.74, 2.18, -2.43], ["S", -0.64, 3.39, 0.41], ["Se", 1.82, -1.12, -2.82], ["S", -1.65, 1.83, -2.92], ["Ge", -2.53, 0.06, 2.94], ["Ge", 2.89, 2.83, 0.08], ["Se", -2.24, -2.41, 2.46], ["Ge", -0.18, 3.08, 2.77], ["Ge", 1.08, -2.98, 2.68], ["Ge", -3.03, 3.03, 0.08]]}}}, "notes": {"on all the methods": ["Charges from +3 to −1 were calculated, in a supercell of 64 atoms whose images lie 11.8 Å apart. There, at one mean-value k-point, away from Γ, VASP relaxed 83 defect structures with PBEsol, and then, with r²SCAN+rVV10, the best at each charge that the defect held. A relaxation stops, often at its first step in the second functional, once it is predicted to gain under 4 meV more in the first or 8 meV in the second (16 after its first step), and that gain is counted. One that runs out of steps may have up to 50 meV left. The size correction (after Kumagai and Oba) uses a static permittivity of 17 to 22 by axis. Of the structures in PBEsol, 16 began from random distortions on the reported site, at charges of +1 and −1, and nine of these came to no usable end. Where PBEsol left other forms near the best there, the lowest few were relaxed in r²SCAN+rVV10 too. Last, two in PBEsol began from the best structure of a nearby charge. That stage found no clearly lower state that is counted. Since the first supercell's size can decide between close structures, two more of them, at a charge of −1, were relaxed in r²SCAN+rVV10 in a larger one too. No clearly lower state came of that. Each of three sites of Ge had its own search through the charges. The numbers here are for the site Ge2, on which the defect costs least in r²SCAN+rVV10, to within 0.05 eV, at a charge of −1. Of the four sites that Ge has, only three were calculated.", "At a charge of −1 the extra electrons spread widely from each of the search's usual starting structures that settled in PBEsol, whose conduction band lies too low. So four distorted starting structures were relaxed again at a k-point where that band lies 0.48 eV higher. The lowest structure that kept those electrons localised was relaxed in r²SCAN+rVV10 at the usual k-point, and kept them there too.", "The levels on the other sites are only for information, and are from r²SCAN+rVV10's energies in the first supercell, counted from HSE06's valence-band top. On Ge1 it costs 0.01 eV less in mid-gap, and has (+1/−1) at 1.17 eV. On Ge3 it costs 0.01 eV more in mid-gap, and has (+1/−1) at 1.15 eV.", "Only the nearest neighbours are listed, so longer bonds may be left out.", "An element's sites are numbered in the order in which the structure lists them.", "Every value leaves out spin–orbit coupling, which in r²SCAN+rVV10 hardly changes the host's gap.", "The host was relaxed with its symmetry kept. On a coarser k-mesh that both codes took, VASP's gap with the supercell's PAW files differs from our DFT code's in HSE06 by −0.006 eV (−0.4%), and in DD-RSH-CAM by +0.026 eV (+1.8%).", "DD-RSH-CAM's share of exact exchange comes from the electronic permittivity in r²SCAN, and wasn't made self-consistent. Fitted to the screening in the random-phase approximation on r²SCAN's bands, its inverse range is 1.24 Å⁻¹.", "The search can still miss a lower structure. In 91 settled defects of a random sample, twelve further random starting structures at each charge that they held lowered the least energy at some Fermi level by over 0.1 eV in 11, in r²SCAN's first supercell. The median of those falls was 0.4 eV (17% of the gap), and the largest 1.9 eV. Counting unstable charges too, 27 of 424 states fell by over 0.1 eV. This record's values include no such further random structures.", "To scale any error here, 0.1 eV is 6.9% of this crystal's gap in HSE06. The tests and other runs of ours that the methods' notes cite mostly used earlier builds of the programs."], "on r²SCAN+rVV10": ["Aligned by the mean electrostatic potential, HSE06's valence-band top lies 0.16 eV below r²SCAN+rVV10's, and its conduction-band bottom 0.19 eV above r²SCAN+rVV10's, whose gap is 1.10 eV with the supercell's settings. Unless it is said below, a deep level stays put while those edges move, so its depth changes by that edge's shift.", "With r²SCAN+rVV10, VASP also relaxed the states that are stable or nearly so in a larger supercell, of 144 atoms whose images lie 15.6 Å apart, and corrected them likewise. That changed their energies by 0.00 eV at +1 and −0.03 eV at −1. In that cell they and the perfect crystal were last relaxed with four k-points in place of one, which by itself changed their energies by up to 0.03 eV. The results include those changes, while the structures are the first cell's. Any other charge takes the change of the nearest one that was repeated. Counting from the valence-band top, the first cell alone gave (+1/−1) at 1.12 eV.", "The level (+1/−1) takes more than one electron at once (negative U), and there the charge 0 lies 0.34 eV higher by a hydrogen-like estimate.", "At a charge of +1, it has 1 S at 2.51 Å and 2 Se at 2.66 to 2.68 Å, where Ge had 1 S at 2.44 Å and 2 Se at 2.57 Å. At a charge of −1, it has 3 Se at 2.68 to 3.01 Å, 2 Ge at 2.93 to 3.12 Å and 1 S at 3.26 Å, where Ge had 1 S at 2.44 Å and 2 Se at 2.57 Å, and lies 0.4 Å off the site, and one S atom has moved 0.8 Å away from the defect's site.", "These energies put the crystal 31 meV per atom above its competing phases of other formulas, so it is taken as level with them, which narrows the chemical potentials' range or fixes them.", "With the Fermi level less than 0.26 eV above the valence-band top its energy is below zero, so it would form until it had pushed the Fermi level back.", "The chemical potentials rest on energies at 0 K in r²SCAN+rVV10, by our DFT code, of the elements, the host and any competing phases, each relaxed within its symmetry and searched for lower magnetic states in small cells. Those phases were picked from lists of known and predicted crystals by earlier calculations and learned potentials' estimates, so one may have been missed. Unmeasured cells that seem to be only the host with a little of the guest weren't counted."], "on HSE06": ["Our DFT code then relaxed the perfect cell and two of the defect's structures in HSE06, on the same lattice but without dispersion forces. The perfect cell's atoms moved by up to 0.02 Å, which gained 0.02 eV, and the defect's structures were given the same moves beforehand. The valence-band top and the gap of 1.47 eV are HSE06's by our DFT code for the crystal's own cell, whose atoms were relaxed likewise, but on a k-mesh and with its symmetry kept. That widened the gap by 0.01 eV.", "At each structure's end our DFT code searched for a lower electronic state, with the net spin free. The atoms were held in that search, so it can miss a state that is lower only once they have moved. For the states that count it found none more than 0.03 eV lower.", "With r²SCAN+rVV10, VASP also relaxed the states that are stable or nearly so in a larger supercell, of 144 atoms whose images lie 15.6 Å apart, and corrected them likewise. That changed their energies by 0.00 eV at +1 and −0.03 eV at −1. In that cell they and the perfect crystal were last relaxed with four k-points in place of one, which by itself changed their energies by up to 0.03 eV. HSE06 wasn't run in that cell, and its energies at those charges are given the same changes. Any other charge takes the change of the nearest one that was repeated.", "As the Fermi level rises through the gap, the defect's charge goes from +1 to −1. (+1/−1) lies 1.15 eV above the valence-band top and 0.32 eV below the conduction-band bottom. It takes more than one electron at once (negative U), and there the charge 0 lies 0.31 eV higher by a hydrogen-like estimate.", "Counting from the valence-band top, the study from r²SCAN+rVV10's energies, in HSE06's gap of 1.46 eV on r²SCAN's structure, has (+1/−1) at 1.10 eV.", "At a charge of +1, it has 1 S at 2.49 Å and 2 Se at 2.63 to 2.66 Å, where Ge had 1 S at 2.44 Å and 2 Se at 2.56 Å. At a charge of −1, it has 3 Se at 2.65 to 3.00 Å and 2 Ge at 2.93 to 3.15 Å, where Ge had 1 S at 2.44 Å and 2 Se at 2.56 Å (of which 1 S is now 3.29 Å away), and lies 0.4 Å off the site, and one S atom has moved 0.8 Å away from the defect's site.", "The defect's own relaxation in HSE06 gained 0.01 eV at +1 and 0.02 eV at −1."], "on DD-RSH-CAM": ["Our DFT code then relaxed the perfect cell and two of the defect's structures in DD-RSH-CAM, on the same lattice but without dispersion forces. The perfect cell's atoms moved by up to 0.02 Å, which gained 0.01 eV, and the defect's structures were given the same moves beforehand. The valence-band top and the gap of 1.41 eV are DD-RSH-CAM's by our DFT code for the crystal's own cell, whose atoms were relaxed likewise, but on a k-mesh and with its symmetry kept. That hardly changed the gap. DD-RSH-CAM's share of exact exchange falls from 100% at short range to 8% at long range, which is the inverse of the crystal's electronic permittivity, and is half way between at 0.4 Å.", "At each structure's end our DFT code searched for a lower electronic state, with the net spin free. The atoms were held in that search, so it can miss a state that is lower only once they have moved. For the states that count it found none more than 0.03 eV lower.", "With r²SCAN+rVV10, VASP also relaxed the states that are stable or nearly so in a larger supercell, of 144 atoms whose images lie 15.6 Å apart, and corrected them likewise. That changed their energies by 0.00 eV at +1 and −0.03 eV at −1. In that cell they and the perfect crystal were last relaxed with four k-points in place of one, which by itself changed their energies by up to 0.03 eV. DD-RSH-CAM wasn't run in that cell, and its energies at those charges are given the same changes. Any other charge takes the change of the nearest one that was repeated.", "As the Fermi level rises through the gap, the defect's charge goes from +1 to −1. (+1/−1) lies 1.12 eV above the valence-band top and 0.29 eV below the conduction-band bottom. It takes more than one electron at once (negative U), and there the charge 0 lies 0.28 eV higher by a hydrogen-like estimate.", "Counting from the valence-band top, the study from r²SCAN+rVV10's energies, in HSE06's gap of 1.5 eV, has (+1/−1) at 1.10 eV. That puts (+1/−1) 0.35 eV below HSE06's conduction-band bottom.", "At a charge of +1, it has 1 S at 2.50 Å and 2 Se at 2.64 to 2.67 Å, where Ge had 1 S at 2.44 Å and 2 Se at 2.57 Å. At a charge of −1, it has 3 Se at 2.66 to 3.00 Å and 2 Ge at 2.94 to 3.14 Å, where Ge had 1 S at 2.44 Å and 2 Se at 2.57 Å (of which 1 S is now 3.27 Å away), and lies 0.4 Å off the site, and one S atom has moved 0.8 Å away from the defect's site.", "The defect's own relaxation in DD-RSH-CAM gained 0.01 eV at +1 and 0.02 eV at −1."]}, "run_times": ["HSE06 single point, with a search for lower states, in our DFT code (64 atoms): 206 s on 8 vCPUs (AMD EPYC).", "HSE06 relaxation, with a search for lower states, in our DFT code, 3 runs (64 atoms): 131 to 764 s each on 8 vCPUs (AMD EPYC, Intel Xeon).", "HSE06 band edges of the host in our DFT code (16 atoms): 18 s on 16 vCPUs (AMD EPYC).", "HSE06 relaxation of the host's own cell in our DFT code (16 atoms): 236 s on 8 vCPUs (Intel Xeon).", "HSE06 band edges of the host in our DFT code (16 atoms): 35 s on 8 vCPUs (AMD EPYC).", "DD-RSH-CAM single point, with a search for lower states, in our DFT code (64 atoms): 311 s on 8 vCPUs (AMD EPYC).", "DD-RSH-CAM relaxation, with a search for lower states, in our DFT code, 3 runs (64 atoms): 286 to 1,360 s each on 8 vCPUs (AMD EPYC, Intel Xeon).", "DD-RSH-CAM band edges of the host in our DFT code (16 atoms): 32 s on 16 vCPUs (AMD EPYC).", "DD-RSH-CAM relaxation of the host's own cell in our DFT code (16 atoms): 495 s on 8 vCPUs (Intel Xeon).", "DD-RSH-CAM band edges of the host in our DFT code (16 atoms): 177 s on 8 vCPUs (Intel Xeon).", "HSE06 single point of a reference in our DFT code, 2 runs (2 atoms): 16 to 18 s each on 8 vCPUs (AMD EPYC).", "r²SCAN+rVV10 single point, with a search for lower states, in our DFT code, 3 runs (64 atoms): 140 to 227 s each on 8 vCPUs (Intel Xeon).", "r²SCAN+rVV10 single point of a reference in our DFT code, 2 runs (2 atoms): 3 to 10 s each on 8 vCPUs (AMD EPYC)."]}